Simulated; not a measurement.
{"formula": "BaAg2TiSe3S", "space_group": "P1", "property": "surface energy and band edges", "of": {"face": "(1 -2 0)", "terminations": ["half a plane of Ag, with BaTi at 0.34 Å beneath it as cut", "half a plane of Ag, with AgS at 1.69 Å beneath it as cut"]}, "method": {"name": "r²SCAN+rVV10 on a slab", "program": "dft"}, "notes": ["The cut leaves half of one plane on each side, and a face that ends in a whole plane can have very different values.", "The slab's two sides differ, so its energy and stress are their means, and any pair of numbers is in the order of the terminations.", "The slab is bare and stoichiometric. A learned potential (PET-OMat) chose its cut.", "The remaining notes are on the crystal's structure and ground state.", "r²SCAN+rVV10 puts Cu's and Ag's filled d levels too high, so such a compound's gap is typically 0.6 to 1.1 eV too narrow, and can close."], "caution": "Some of these results are doubtful; see the notes after them.", "values": {"mean_surface_energy_J_per_m2": null, "ionisation_energy_eV": null, "electron_affinity_eV": null}, "structure": {"cell": {"a": 6.347, "b": 6.48, "c": 6.613, "alpha": 100.71, "beta": 117.88, "gamma": 108.89}, "sites": [["Ag", "1a", 0, 0, 0], ["Ag", "1a", -0.0016, 0.2617, 0.3967], ["Ba", "1a", 0.4506, 0.6721, 0.1869], ["Ti", "1a", 0.5043, 0.1994, 0.7083], ["Se", "1a", 0.0937, 0.8531, 0.358], ["Se", "1a", 0.5107, 0.1739, 0.0706], ["Se", "1a", 0.5063, 0.5663, 0.6892], ["S", "1a", 0.8647, 0.2025, 0.7171]], "relaxed_in": "r²SCAN+rVV10", "starting_structure": "a calculated one from the Open Quantum Materials Database", "slab": {"atoms": 96, "thickness_A": 19.0, "surface_cell": {"a": 9.96, "b": 13.22, "gamma": 93.0}}}, "ground_state": {"method": "r²SCAN+rVV10", "program": "dft", "energy_above_hull_meV_per_atom": 47, "magnetic_order": "none"}, "notes_on_the_results": {"notes": ["As cut, the slab seems to have an electric field inside, from a polar cut or from charge that passes between its sides, and it wasn't relaxed. Another termination of this face needn't have one. Such a field tilts a slab's levels, and makes its energy depend on its thickness. So its figures are unreliable, and none is given as a value.", "The cut breaks 4.6 Ba–Se (3.36 to 3.42 Å), 3.8 Ag–Se (2.60 to 2.89 Å), 1.5 Ba–S (3.47 Å), 1.5 Ti–Se (2.40 Å) and 0.8 Ag–S (2.47 Å) bonds per nm², besides 1.5 Ag–Ti (3.11 Å) and 0.8 Ag–Ag (2.85 Å) contacts, for the two new faces together.", "The remaining notes are on the crystal's structure and ground state.", "The crystal's relaxation moved far from the starting structure."], "on_the_method": {"known_error": "None applies, since it gives no value."}}, "run_times": {"this_property": ["The learned potential PET-OMat, first guess at the structure, which DFT may not use (8 atoms): 8 s on 4 vCPUs (Intel Xeon).", "The learned potential PET-OMat, screening and relaxations of candidate slabs, 6 runs (at most 128 atoms): from 51 s (1 face) to 3.0 min (12 faces) on 16 vCPUs (Intel Xeon), summing to 7.9 min.", "r²SCAN+rVV10 single point, 33 runs: from 7 s (8 atoms, 175 k-points) to 8.6 min (96 atoms, 30 k-points, cell with vacuum) on 16 vCPUs, summing to 61 min.", "r²SCAN+rVV10 relaxation in a fixed cell, 3 runs (cell with vacuum): from 73 s (48 atoms, 9 k-points, 7 steps) to 2.3 min (64 atoms, 9 k-points, 8 steps) on 16 vCPUs (AMD EPYC), summing to 4.9 min.", "r²SCAN+rVV10 single point with band energies, 2 runs: 7 s (8 atoms, 5×5×5 k-mesh, bands at 1 k-point) and 2.6 min (64 atoms, 12 k-points, bands at 17 k-points, cell with vacuum) on 16 vCPUs (AMD EPYC).", "r²SCAN+rVV10 single point with band energies (8 atoms, 80 k-points, bands at 1 k-point): 12 s on 4 vCPUs (AMD EPYC).", "HSE06 single point with band energies (8 atoms, 80 k-points, bands at 2 k-points): 30 s on 16 vCPUs (AMD EPYC).", "Together these used 21 vCPU-hours.", "These runs were for 9 cuts of its faces together."]}}